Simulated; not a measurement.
{"formula": "Sc3AgC", "space_group": "Pm-3m", "property": "a calculation that gave no result", "of": {"calculation": "magnetocrystalline anisotropy", "settings": {"functional": "r2SCAN", "self-consistent": false}}, "method": {"name": "magnetocrystalline anisotropy, for the crystal as relaxed in r²SCAN", "program": "dft"}, "caution": "The crystal's structure or ground state is in some doubt; see the notes after the results.", "structure": {"cell": {"a": 4.513}, "sites": [["Sc", "3c", 0, 0.5, 0.5], ["Ag", "1a", 0, 0, 0], ["C", "1b", 0.5, 0.5, 0.5]], "relaxed_in": "r²SCAN", "starting_structure": "a calculated one from the Open Quantum Materials Database"}, "ground_state": {"method": "r²SCAN", "program": "dft", "energy_above_hull_meV_per_atom": 19, "magnetic_order": "ferromagnetic"}, "notes_on_the_results": {"notes": ["No orbital moments are given, since the spins' response to spin–orbit coupling could not be solved. By its cubic symmetry the crystal has no anisotropy of second order.", "The remaining notes are on the crystal's structure and ground state.", "The crystal lies 19 meV per atom above another structure of this formula, one from OQMD in space group I4/mcm.", "DFT often gives a metal weak moments that the real one lacks, so this one's may not be real."]}, "run_times": {"this_calculation": ["r²SCAN single point with force-theorem magnetic anisotropy, stopped by an error (5 atoms, 500 k-points, spin-polarised): 9 s on 16 vCPUs (Intel Xeon)."]}}